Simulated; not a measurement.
{"formula": "UPuO4", "space_group": "R-3m", "property": "band gap", "method": {"name": "HSE06, without phonons or spin–orbit coupling", "program": "dft", "known_error": "In our tests on four magnetic dioxides of actinides, HSE06 missed the measured gap by 0.3 eV on average."}, "notes": ["The least direct gap is taken within one spin.", "Spin–orbit coupling, which is left out, splits a partly filled f shell, and may change this gap markedly.", "Coordinates of k are in the reciprocal axes of the conventional cell.", "The remaining notes are on the crystal's structure and ground state.", "One compound that might be among its lowest competing phases, U₅PuO₁₂ (structure by analogy, space group C2/m, with 18 atoms in its primitive cell), went uncalculated, so the energy above the hull may be too low.", "A partly filled 5f shell has several states in r²SCAN, and a calculation can end in one that is up to 0.1 eV per atom above the lowest, with another gap and another ranking of the magnetic orders.", "The ground state's moments on uranium and plutonium are the spins alone, without the orbital moments that spin–orbit coupling brings. The real moments on uranium and plutonium, and their order, may be quite different, or they may vanish.", "r²SCAN puts the filled 5f levels of plutonium too high and the empty ones too low, so the real gap may be much wider than r²SCAN's, as it was by 1.5 to 2 eV in our tests of three dioxides.", "r²SCAN+U can choose the wrong magnetic order, or give one to a crystal that really has none."], "caution": "Some of these results are doubtful; see the notes after them.", "values": {"band_gap_eV": 1.01, "gap_type": "indirect", "least_direct_gap_eV": 1.17, "least_direct_gap_at": "zone-boundary point k = (0.5, 0, 0.5)", "band_gap_with_spin_orbit_eV": null, "sizes_of_the_largest_moments_within_atomic_spheres_μB": {"Pu": 3.75, "U": 1.67}}, "structure": {"cell": {"a": 3.839, "c": 18.856}, "sites": [["U", "3a", 0, 0, 0], ["Pu", "3b", 0, 0, 0.5], ["O", "6c", 0, 0, 0.1256], ["O", "6c", 0, 0, 0.3737]], "relaxed_in": "r²SCAN+U (U = 1 eV on uranium)", "starting_structure": "a calculated one from the Alexandria database"}, "ground_state": {"method": "r²SCAN+U", "program": "dft", "energy_above_hull_meV_per_atom": 0, "band_gap_eV": 0.31, "band_gap_with_spin_orbit_eV": 0.32, "magnetic_order": "ferromagnetic"}, "notes_on_the_results": {"notes": ["Both edges belong to the majority spin.", "HSE06's state is the lower of two that were found with the d or f orbitals filled differently, by 8 meV per atom.", "HSE06 with spin–orbit coupling isn't set up here for magnets. The change that the coupling makes in r²SCAN+U would leave a gap of 1.01 eV, but what it does to this partly filled shell there needn't hold in HSE06.", "The remaining notes are on the crystal's structure and ground state.", "An order of the f orbitals strains the crystal by up to 0.9% and shifts atoms by up to 0.02 Å, which is averaged out in the structure that is given."]}, "run_times": {"this_property": ["HSE06 single point with band energies, 2 runs (6 atoms, 100 k-points, bands at 10 k-points, spin-polarised): 6.0 to 8.8 min each on 16 vCPUs (Intel Xeon).", "PBEsol+U single point, 2 runs (6 atoms, 32 k-points, spin-polarised): 10 to 52 s each on 4 vCPUs (Intel Xeon).", "PBEsol+U search for the lowest filling of the orbitals (6 atoms, 32 k-points, spin-polarised, light settings): 2.2 min on 4 vCPUs (Intel Xeon).", "Together these used 4.2 vCPU-hours."]}}